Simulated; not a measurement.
{"formula": "KVP2O7", "space_group": "P2_1/c", "property": "electric field gradients and quadrupole couplings", "method": {"name": "r²SCAN+U (U = 1 eV on V)", "program": "dft", "known_error": "In our tests on 74 crystals, none a known magnet or with a U, 83 quadrupole couplings lay typically 10% from the measured ones, but small ones can be far off, and in four salts with nearly degenerate d orbitals Fe's Mössbauer splittings were mostly 1.6 to 3 times too large."}, "notes": ["The gradients are for atoms at rest. Vzz is the tensor's principal value of largest size. A coupling is the size of eQVzz/h, for the isotope's tabulated quadrupole moment Q (Stone, IAEA, INDC(NDS)-0833, 2021). A site's number counts its element's sites in the structure's order.", "The gradients are those of the magnetic state, whose order, uneven filling of the orbitals or slight distortion can give a site a gradient or an asymmetry that the structure's symmetry forbids. Where it makes a site's atoms differ, the largest is given. An NQR line leaves out the hyperfine field of that order, which would split it.", "The remaining notes are on the crystal's structure and ground state.", "In our tests on oxides, the gap in r²SCAN with a U missed measured ones by 0.5 eV on average, and was about as often too wide as too narrow.", "r²SCAN+U can choose the wrong magnetic order, or give one to a crystal that really has none."], "caution": "The crystal's structure or ground state is in some doubt; see the notes after the results.", "structure": {"cell": {"a": 7.369, "b": 10.094, "c": 8.204, "beta": 106.66}, "sites": [["K", "4e", 0.1746, 0.1755, 0.0527], ["V", "4e", 0.2355, 0.5998, 0.2622], ["P", "4e", 0.1366, 0.5977, 0.8316], ["P", "4e", 0.445, 0.6384, 0.6928], ["O", "4e", 0.0058, 0.0029, 0.2204], ["O", "4e", 0.0846, 0.7367, 0.7583], ["O", "4e", 0.1426, 0.592, 0.0157], ["O", "4e", 0.3191, 0.607, 0.5157], ["O", "4e", 0.346, 0.5639, 0.8201], ["O", "4e", 0.3581, 0.0784, 0.7701], ["O", "4e", 0.4597, 0.7161, 0.2416]], "relaxed_in": "r²SCAN+U (U = 1 eV on V)", "starting_structure": "a measured one from the Crystallography Open Database"}, "values": {"sites": {"K": {"Vzz_1e21_V_per_m2": -1.32, "asymmetry": 0.38, "isotope": "39K", "quadrupole_coupling_size_MHz": 1.92, "highest_NQR_line_MHz": 0.983}, "V": {"Vzz_1e21_V_per_m2": -8.77, "asymmetry": 0.12, "Vzz_axis": "towards a neighbouring O", "isotope": "51V", "quadrupole_coupling_size_MHz": 11.0, "highest_NQR_line_MHz": 2.36}, "P1": {"Vzz_1e21_V_per_m2": 4.94, "asymmetry": 0.27}, "P2": {"Vzz_1e21_V_per_m2": 5.29, "asymmetry": 0.31}, "O1": {"Vzz_1e21_V_per_m2": 8.97, "asymmetry": 0.24, "isotope": "17O", "quadrupole_coupling_size_MHz": 5.55, "highest_NQR_line_MHz": 1.65}, "O2": {"Vzz_1e21_V_per_m2": 8.62, "asymmetry": 0.25, "isotope": "17O", "quadrupole_coupling_size_MHz": 5.34, "highest_NQR_line_MHz": 1.58}, "O3": {"Vzz_1e21_V_per_m2": 9.97, "asymmetry": 0.32, "isotope": "17O", "quadrupole_coupling_size_MHz": 6.17, "highest_NQR_line_MHz": 1.82}, "O4": {"Vzz_1e21_V_per_m2": 9.82, "asymmetry": 0.04, "isotope": "17O", "quadrupole_coupling_size_MHz": 6.08, "highest_NQR_line_MHz": 1.82}, "O5": {"Vzz_1e21_V_per_m2": 12.6, "asymmetry": 0.57, "isotope": "17O", "quadrupole_coupling_size_MHz": 7.8, "highest_NQR_line_MHz": 2.21}, "O6": {"Vzz_1e21_V_per_m2": 9.01, "asymmetry": 0.17, "isotope": "17O", "quadrupole_coupling_size_MHz": 5.58, "highest_NQR_line_MHz": 1.66}, "O7": {"Vzz_1e21_V_per_m2": 9.1, "asymmetry": 0.35, "isotope": "17O", "quadrupole_coupling_size_MHz": 5.64, "highest_NQR_line_MHz": 1.65}}}, "ground_state": {"method": "r²SCAN+U", "program": "dft", "energy_above_hull_meV_per_atom": 0, "magnetic_order": "ferromagnetic", "kind_of_order_is_decided_in_this_method": false}, "notes_on_the_results": {"notes": ["Among the atoms of V, Vzz lies along 2 different directions.", "By Löwdin's projections, V's d orbitals hold 3.15 electrons, and dxy + dx²−y² − (dxz + dyz)/2 − dz² is −0.73, with z along the axis of Vzz. These counts move charge from anions to cations, so they compare only between sites with like neighbours, and to about 0.03 electron. A positive imbalance makes Vzz more positive, but uneven p orbitals, which aren't counted, often outweigh it.", "The remaining notes are on the crystal's structure and ground state.", "The magnetic order is undecided, since the lowest states are too close to rank with confidence.", "The gap depends on the order: in r²SCAN+U and on the same k-points, another state, with opposed spins and no net moment, has a gap that is 0.06 eV wider.", "The electrons with a U may settle in several states, and this is the lowest that a search found in this cell."]}, "run_times": {"this_property": ["r²SCAN+U single point with electric field gradients (44 atoms, 72 k-points, spin-polarised): 2.0 min on 16 vCPUs (AMD EPYC).", "r²SCAN+U single point (44 atoms, 72 k-points, spin-polarised): 1.9 min on 16 vCPUs (AMD EPYC).", "Together these used 61 vCPU-minutes."]}}